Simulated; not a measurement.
{"formula": "Cu4Au", "space_group": "C2/m", "property": "optical response and colour of a metal", "method": {"name": "r²SCAN", "program": "dft", "known_error": "In our tests on 21 metals, its reflectance near 633 nm missed the measured one by 4 percentage points in the median, but by 19 to 28 in copper, TiN and AuAl₂, and in an earlier test by 38 in VN."}, "notes": ["The spectrum is that of independent particles, without local fields or spin–orbit coupling. The free electrons' damping isn't calculated, but taken as 0.1 eV. The transitions between bands are smeared by 0.1 eV, and their lifetimes, which would smooth peaks and dips, are left out.", "A reflectance is a flat surface's at normal incidence, and the colour is that of its mirror reflection in daylight. They and ε are means over polarisations. The film is free-standing and has that mean ε, and the sunlight is AM1.5G. The sphere is far smaller than the wavelength, and a value for a range is a mean over photon energy.", "r²SCAN puts the filled d bands of Cu and Au too high, so any transitions from them begin too low, in a true metal by some tenths of an eV.", "The lowest plasmon is taken as the first energy at which ε₁ rises through zero with an ε₂ under 2, or under 5 if that zero is sharp.", "The remaining notes are on the crystal's structure and ground state.", "Another structure of this formula, one from Alexandria in space group I4/m, lies 26 meV per atom below the crystal."], "structure": {"cell": {"a": 8.649, "b": 2.696, "c": 6.427, "beta": 121.45}, "sites": [["Cu", "4i", 0.1895, 0, 0.7856], ["Cu", "4i", 0.3954, 0, 0.5862], ["Au", "2a", 0, 0, 0]], "relaxed_in": "r²SCAN", "starting_structure": "a calculated one from the Alexandria database"}, "values": {"unscreened_plasma_energy_of_free_electrons_eV": 7.89, "least_unscreened_plasma_energy_over_polarisations_eV": 7.21, "polarisation_of_plasmon_and_onset": "in the direction in which the crystal conducts best", "lowest_plasmon_eV": null, "interband_onset_eV": null, "reflectance_percent": {"450 nm": 57, "550 nm": 65, "633 nm": 70, "650 nm": 71}, "permittivity_at_633_nm": {"ε1": -10, "ε2": 8.9}, "interband_ε2": {"0.5 eV": 100, "0.75 eV": 26, "1 eV": 9.0, "1.25 eV": 4.2, "1.5 eV": 2.4, "2 eV": 8.3, "3 eV": 6.8, "5 eV": 6.0}, "plasmonic_quality_−ε1/ε2_at_633_nm": 1.1, "colour_CIELAB": {"L*": 84, "a*": 1, "b*": 7, "C*": 7}, "sunlight_absorbed_by_an_opaque_piece_percent": 21, "daylight_through_a_10_nm_film_percent": 39, "width_of_hyperbolic_range_eV": 0.0, "absorption_of_a_small_sphere_in_water_um2_per_um3": {"400 to 700 nm": 28, "700 to 1350 nm": 1.6}, "mean_interband_ε2_from_800_to_2500_nm": 20}, "ground_state": {"method": "r²SCAN", "program": "dft", "energy_above_hull_meV_per_atom": 37, "magnetic_order": "none"}, "notes_on_the_results": {"notes": ["The free electrons' plasma energy is 7.89 eV (8.3 at 17° from a, 8.1 at 14° from c and 7.2 along b). The plasmon is given for light polarised in the direction in which the crystal conducts best. That polarisation's ε₁ first rises through zero at 8.71 eV, but with an ε₂ of 2.6 that is too damped to count as a plasmon. With such a loss a zero counts only if its width is under a fifth of its energy, and this one's width is more than that energy. That polarisation has no plasmon up to 23 eV.", "Up to 8 eV, the mean ε₂ of the transitions between bands has a local peak of 8.5 at 2.2 eV. For light polarised in the direction in which the crystal conducts best, the ε₂ of the transitions between bands is already over 1 at 0.3 eV, the lowest energy that is looked at, so no onset is given.", "At 633 nm, depending on the polarisation, the reflectance runs from 69 to 71%, a contrast of 2 points.", "The absorption of a small sphere of it in water has no strong, clear peak between 0.5 and 5 eV, but rises to 83 μm² per μm³ by 5 eV. The sphere's plasmon needs ε₁ near −3.5 and a small ε₂."]}, "run_times": {"this_property": ["r²SCAN single point with independent-particle optics (5 atoms, 960 k-points, 480-point k-mesh for the optics, 71 bands, k·p interpolation between the k-points): 1.8 min on 4 vCPUs (Intel Xeon)."]}}